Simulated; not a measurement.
{"formula": "Ti5CuSb2", "space_group": "I4/mcm", "property": "surface energy and work function", "of": {"face": "(1 1 0)", "terminations": ["Ti2Sb2, with 2 Ti at 1.57 Å beneath it as cut", "2 Ti, with Sb at 0.85 Å beneath it as cut"]}, "method": {"name": "r²SCAN on a slab", "program": "dft", "known_error": "In our r²SCAN tests on four faces of Fe and Ni, work functions were 0.25 to 1.0 eV too low, and Fe's mean surface energy matched measurement; other magnets' are untested."}, "notes": ["Those differ slightly, which adds to the error of any difference between the runs, and can by itself fail a check.", "The slab was started in the crystal's magnetic order, and no other was tried at the face.", "The surface stress is rough: in our test on one face of a metal, it went from 0.8 to 1.9 N/m with the mesh and the thickness.", "The moments are sizes, for each element's outermost atoms, however deep those lie. Each is within a sphere whose radius is about 0.4 of its atom's shortest bond, so a change in that bond at the face changes the value by that alone.", "The cut breaks 26.5 Ti–Sb (2.74 to 3.01 Å) and 26.5 Ti–Ti (3.14 to 3.34 Å) bonds per nm², for the two new faces together.", "The slab's two sides differ, so its energy and stress are their means, and any pair of numbers is in the order of the terminations.", "The slab is bare and stoichiometric. A learned potential (PET-OMat) chose its cut and starting positions, from which r²SCAN relaxed it, with its middle held. A reconstruction may have been missed, and no other thickness was tried.", "The values leave out spin–orbit coupling."], "caution": "The crystal's structure or ground state is in some doubt; see the notes after the results.", "structure": {"cell": {"a": 10.418, "c": 5.123}, "sites": [["Ti", "4b", 0, 0.5, 0.25], ["Ti", "16k", 0.0735, 0.2135, 0], ["Cu", "4a", 0, 0, 0.25], ["Sb", "8h", 0.1641, 0.6641, 0]], "relaxed_in": "r²SCAN", "starting_structure": "a calculated one from the Materials Project", "slab": {"atoms": 64, "thickness_A": 14.7, "surface_cell": {"a": 5.12, "b": 14.73, "gamma": 90.0}}}, "values": {"mean_surface_energy_J_per_m2": 1.54, "work_function_eV": [3.98, 3.89], "mean_tensile_surface_stress_averaged_over_directions_N_per_m": 1.3, "outer_atoms_move_out_from_slab_middle_A": [{"Ti": -0.19, "Sb": 0.09}, {"Ti": -0.23}], "moment_within_spheres_of_topmost_atoms_μB": [{"Ti": 0.07}, {"Ti": 1.03}], "their_moment_within_spheres_in_the_crystal_μB": [{"Ti": 0.24}, {"Ti": 0.37}]}, "ground_state": {"method": "r²SCAN", "program": "dft", "energy_above_hull_meV_per_atom": 17, "magnetic_order": "antiferromagnetic"}, "notes_on_the_results": {"notes": ["Another cut of this face gives 1.35 J/m².", "The remaining notes are on the crystal's structure and ground state.", "DFT often gives a metal weak moments that the real one lacks, so this one's may not be real."]}, "run_times": {"this_property": ["The learned potential PET-OMat, first guess at the structure, which DFT may not use (32 atoms): 9 s on 4 vCPUs (AMD EPYC).", "The learned potential PET-OMat, screening and relaxations of candidate slabs, 3 runs (at most 96 atoms): from 58 s (1 face) to 1.9 min (7 faces) on 16 vCPUs, summing to 4.1 min.", "r²SCAN relaxation in a fixed cell (32 atoms, 32 k-points, spin-polarised, cell with vacuum, 5 steps): 2.7 min on 16 vCPUs (AMD EPYC).", "r²SCAN relaxation in a fixed cell (64 atoms, 24 k-points, spin-polarised, cell with vacuum, 6 steps): 14 s on one H100 GPU.", "r²SCAN single point, 3 runs (spin-polarised): from 91 s (32 atoms, 66 k-points, cell with vacuum) to 4.7 min (64 atoms, 44 k-points, cell with vacuum) on 16 vCPUs, summing to 11 min.", "r²SCAN single point, 2 runs (32 atoms, spin-polarised): 7 s (462 k-points) and 8 s (396 k-points) on one H100 GPU.", "r²SCAN relaxation in a fixed cell (64 atoms, 24 k-points, spin-polarised, cell with vacuum, 6 steps): 5.2 min on one H100 GPU.", "r²SCAN single point (64 atoms, 44 k-points, spin-polarised, cell with vacuum): 74 min on 32 vCPUs (Intel Xeon).", "r²SCAN relaxation in a fixed cell (96 atoms, 16 k-points, spin-polarised, cell with vacuum, 6 steps): 13 min on 16 vCPUs (AMD EPYC).", "r²SCAN single point (96 atoms, 30 k-points, spin-polarised, cell with vacuum): 12 min on 16 vCPUs (AMD EPYC).", "Together these used 51 vCPU-hours and 5.6 min of an H100.", "These runs were for 4 cuts of its faces together."]}}